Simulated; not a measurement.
{"formula": "C5H6AgNO3", "space_group": "P2_1/c", "property": "Bader charges", "method": {"name": "r²SCAN+rVV10, with Bader's analysis of the density", "program": "our DFT code", "known_error": "In our tests on over 100 crystals, our DFT code's and VASP's mean charges of an element differed by 0.01 e in the median, and by about 0.3 e at most, in perchlorates, where our DFT code's match a calculation with all the electrons."}, "notes": ["Sites are numbered by element in the order of the structure's list, and are given only where an element's atoms differ by 0.05 e or more.", "A Bader charge is not an oxidation state: in a salt it's usually smaller, and in an alloy it also counts how the atoms share the space.", "Our own script averages the atoms' charges, and gives any maximum of the density on a bond between two like atoms of a non-metal or metalloid to those atoms.", "The remaining notes are on the crystal's structure and ground state.", "r²SCAN+rVV10 puts Cu's and Ag's filled d levels too high, so such a compound's gap is typically 0.6 to 1.1 eV too narrow, and can close."], "values": {"mean_charges_e": {"Ag": 0.66, "C": 0.72, "O": -1.24, "N": -1.31, "H": 0.13}, "charges_of_unlike_sites_e": {"C1": -0.02, "C2": 1.52, "C3": 0.0, "C4": 1.72, "C5": 0.4, "H1": 0.07, "H2": 0.07, "H3": 0.04, "H4": 0.03, "H5": 0.5, "H6": 0.06}, "mean_basin_volumes_Å3": {"Ag": 19.8, "C": 6.8, "O": 15.3, "N": 13.8, "H": 5.4}}, "structure": {"cell": {"a": 7.282, "b": 5.072, "c": 16.967, "beta": 111.45}, "sites": [["Ag", "4e", 0.0609, 0.223, 0.0505], ["C", "4e", 0.1777, 0.0391, 0.8319], ["C", "4e", 0.2211, 0.1149, 0.7544], ["C", "4e", 0.2902, 0.2585, 0.3989], ["C", "4e", 0.3576, 0.7245, 0.5896], ["C", "4e", 0.4447, 0.1392, 0.3657], ["O", "4e", 0.1422, 0.0205, 0.6827], ["O", "4e", 0.2396, 0.6569, 0.0261], ["O", "4e", 0.335, 0.499, 0.6156], ["N", "4e", 0.3601, 0.1957, 0.276], ["H", "4e", 0.0185, 0.0497, 0.8166], ["H", "4e", 0.1898, 0.1033, 0.4018], ["H", "4e", 0.2236, 0.6649, 0.3489], ["H", "4e", 0.3594, 0.16, 0.9624], ["H", "4e", 0.4032, 0.1094, 0.2313], ["H", "4e", 0.4661, 0.572, 0.8777]], "relaxed_in": "r²SCAN+rVV10", "starting_structure": "a measured one from the Crystallography Open Database"}, "ground_state": {"method": "r²SCAN+rVV10", "program": "our DFT code", "energy_above_hull_meV_per_atom": 188, "magnetic_order": "none"}, "notes_on_the_results": {"notes": ["The remaining notes are on the crystal's structure and ground state.", "Its volume ends 8% smaller than in the measured structure from which it began. The calculation leaves out thermal and zero-point expansion."]}, "run_times": {"this_property": ["Our DFT code, r²SCAN+rVV10 single point with Bader charges (64 atoms, 72 k-points): 40 s on 16 vCPUs (AMD EPYC)."]}}